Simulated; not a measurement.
{"formula": "K3Zn2CoF9", "space_group": "P-3m1", "property": "band gap", "method": {"name": "HSE06, without phonons or spin–orbit coupling", "program": "dft", "known_error": "In our tests on 44 magnetic insulators of 3d metals, HSE06 missed the measured gap, mostly an edge of absorption, by 0.7 eV on average, and was usually too wide."}, "notes": ["Whether the gap is direct is judged in the zone of the magnetic cell, which is twice as large as the crystal's primitive cell and folds its bands.", "Excitations within a partly filled d shell can absorb light far below this gap.", "The remaining notes are on the crystal's structure and ground state.", "r²SCAN+U can choose the wrong magnetic order, or give one to a crystal that really has none."], "structure": {"cell": {"a": 5.734, "c": 7.016}, "sites": [["K", "1a", 0, 0, 0], ["K", "2d", "1/3", "2/3", 0.334], ["Zn", "2d", "1/3", "2/3", 0.8338], ["Co", "1b", 0, 0, 0.5], ["F", "3e", 0.5, 0, 0], ["F", "6i", 0.1676, 0.8324, 0.6668]], "relaxed_in": "r²SCAN+U (U = 2.3 eV on Co)", "starting_structure": "a calculated one from the Alexandria database"}, "values": {"band_gap_eV": 5.07, "gap_type": "indirect, but nearly direct", "least_direct_gap_eV": 5.09, "sizes_of_the_largest_moments_within_atomic_spheres_μB": {"Co": 2.65}}, "ground_state": {"method": "r²SCAN+U", "program": "dft", "energy_above_hull_meV_per_atom": 1, "band_gap_eV": 3.98, "magnetic_order": "antiferromagnetic"}, "run_times": {"this_property": ["HSE06 single point with band energies (30 atoms, 16 k-points, bands at 5 k-points, spin-polarised): 2.0 min on 16 vCPUs (Intel Xeon)."]}}